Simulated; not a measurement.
{"formula": "Ba2AuTe3", "space_group": "Cmcm", "property": "plasma frequency and Fermi velocity", "method": {"name": "r²SCAN+rVV10", "program": "The DFT code and BoltzTraP2 26.3.1", "known_error": "In our tests on 28 metals, its plasma frequencies missed the measured ones by 13% in the median and were mostly too high, most of all in the magnets Fe and FeSn, at 1.7 and 2.6 times the measured."}, "notes": ["BoltzTraP2 interpolated the bands from 1605 irreducible k-points. The sums over the Fermi surface are at 300 K, without spin–orbit coupling. The plasma frequency is Drude's, unscreened. All electrons are taken to have one mean free path λ, which isn't calculated. Correlations that make electrons heavier are left out."], "values": {"plasma_frequency_eV": 1.61, "rms_fermi_velocity_1e5_m_per_s": 2.93, "resistivity_times_mean_free_path_1e-16_ohm_m2": 56.3, "lowest_plasma_frequency_eV": 1.01, "highest_plasma_frequency_eV": 2.35, "resistivity_times_mean_free_path_along_best_axis_1e-16_ohm_m2": 27.2, "resistivity_times_mean_free_path_along_worst_axis_1e-16_ohm_m2": 132}, "structure": {"cell": {"a": 4.77, "b": 13.627, "c": 13.342}, "sites": [["Ba", "4a", 0, 0, 0], ["Ba", "4c", 0, 0.252, 0.25], ["Au", "4c", 0, 0.5423, 0.25], ["Te", "4c", 0, 0.944, 0.25], ["Te", "8f", 0, 0.3335, 0.5809]], "relaxed_in": "r²SCAN+rVV10", "starting_structure": "a calculated one from the Alexandria database"}, "ground_state": {"method": "r²SCAN+rVV10", "program": "dft", "energy_above_hull_meV_per_atom": 111, "magnetic_order": "none"}, "notes_on_the_results": {"notes": ["The plasma frequency is 2.35 eV along a, 1.14 along b and 1.01 along c, with a root mean square of 1.61. On their own k-mesh, these sums have 0.42 states per eV and atom at the Fermi level.", "The resistivity times λ is 27.2 × 10⁻¹⁶ Ω m² along a, 112 along b and 132 along c, with a harmonic mean of 56.3."]}, "run_times": {"this_property": ["r²SCAN+rVV10 single point with band energies, 10 runs (12 atoms, 96 k-points): from 17 s (bands at 40 k-points) to 92 s (bands at 320 k-points) on 16 vCPUs (Intel Xeon), summing to 9.9 min.", "BoltzTraP2, band interpolation and Boltzmann transport, 5 runs (12 atoms, 6 bands): from 2 s (40 irreducible k-points) to 13 s (1,605 irreducible k-points) on 4 vCPUs (AMD EPYC), summing to 23 s.", "Together these used 2.7 vCPU-hours."]}}